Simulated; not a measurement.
{"formula": "LiB3O5", "space_group": "Pna2_1", "property": "the gap and the moments in a hybrid functional", "method": {"name": "a hybrid functional, starting from the crystal as relaxed in r²SCAN", "program": "dft", "settings": {"hybrid": "B3LYP"}, "run_in": "B3LYP", "as_run": ["The DFT code calculated the crystal as relaxed in r²SCAN, with no atom moved, in B3LYP, which has 20% exact exchange at every range, with parameters fitted to molecules."], "in_general": "Bands and any moments are made self-consistent in the hybrid from the ground state's magnetic order, with atoms held and without spin–orbit coupling. The less a crystal screens, the more exact exchange it needs. In our tests against 125 nonmagnetic solids' measured gaps, HSE06 was mostly nearer where PBE0 gave under 5 eV, which averaged 0.5 too wide. PBE0 was nearer above. Beyond 6.5 eV both fell short. The DFT code gives the levels and the moments, and our own scripts find the band edges among them."}, "notes": ["The DFT code calculated the crystal as relaxed in r²SCAN, with no atom moved, in B3LYP, which has 20% exact exchange at every range, with parameters fitted to molecules."], "structure": {"cell": {"a": 8.384, "b": 7.346, "c": 5.188}, "sites": [["Li", "4a", 0.0826, 0.0684, 0], ["B", "4a", 0.0093, 0.6647, 0.1367], ["B", "4a", 0.1576, 0.7486, 0.7589], ["B", "4a", 0.1949, 0.4422, 0.9405], ["O", "4a", 0.0589, 0.7986, 0.9628], ["O", "4a", 0.0853, 0.5032, 0.141], ["O", "4a", 0.1164, 0.2941, 0.7932], ["O", "4a", 0.1601, 0.8733, 0.5635], ["O", "4a", 0.2405, 0.5901, 0.7595]], "relaxed_in": "r²SCAN", "starting_structure": "a measured one from the Crystallography Open Database"}, "values": {"band_gap_by_B3LYP_in_eV": 8.68}, "notes_on_the_results": {"notes": ["Band gap (B3LYP): 8.68 eV, direct, at Γ. r²SCAN's own gap is 7.16 eV, and direct."]}, "run_times": {"this_calculation": ["B3LYP single point with band energies (36 atoms, 24 k-points, bands at 4 k-points): 62 s on 16 vCPUs (AMD EPYC)."]}}